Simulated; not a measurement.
{"formula": "SrSiN2", "space_group": "P2_1/c", "property": "point defect", "of": {"defect": "N vacancy", "site": ["N", "4e", 0.2932, 0.0899, 0.9162]}, "method": {"name": "HSE06 supercell at one k-point, with the atoms held where r²SCAN left them after a search in PBEsol, and corrected for its size", "program": "VASP 6.6.1, with our DFT code for the band gap and the permittivities, and pydefect 0.10.1 for the correction", "known_error": "Seven anion vacancies' levels were 0.5 eV from measured ones on average."}, "notes": ["Charges from +3 to −1 were calculated, in a supercell of 64 atoms whose images lie 9.6 Å apart. There, at one mean-value k-point, away from Γ, VASP relaxed twelve defect structures with PBEsol, and then, with r²SCAN, the best at each charge that the defect held. A relaxation stops, often at its first step in the second functional, once it is predicted to gain under 4 meV more in the first or 8 meV in the second, and that gain is counted. One that runs out of steps may have up to 50 meV left. The size correction (after Kumagai and Oba) uses a static permittivity of 13.7 to 16.0 by axis. Of two sites it is on the one that is lowest at a charge of +3, by 0.33 eV in PBEsol. Its other charges were started only there, and on another site its levels may differ.", "The remaining notes are on the crystal's structure and ground state.", "The gap in r²SCAN is typically 20 to 30% too narrow, by our tests."], "caution": "Some of these results are doubtful; see the notes after them.", "structure": {"cell": {"a": 5.995, "b": 7.273, "c": 5.509, "beta": 113.49}, "sites": [["Sr", "4e", 0.1617, 0.0707, 0.3241], ["Si", "4e", 0.3926, 0.6413, 0.4343], ["N", "4e", 0.2819, 0.7274, 0.1188], ["N", "4e", 0.2932, 0.0899, 0.9162]], "relaxed_in": "r²SCAN", "starting_structure": "a measured one from the Crystallography Open Database"}, "values": {"host_band_gap_eV": 4.08, "stable_charges": [3, 2, 1, -1], "further_charges_may_be_stable": true, "transition_levels": [{"charges": "+3/+2", "above_valence_band_eV": 0.28, "below_conduction_band_eV": 3.79}, {"charges": "+2/+1", "above_valence_band_eV": 0.51, "below_conduction_band_eV": 3.57}, {"charges": "+1/-1", "above_valence_band_eV": 3.06, "below_conduction_band_eV": 1.01}]}, "ground_state": {"method": "r²SCAN", "program": "our DFT code", "energy_above_hull_meV_per_atom": 0, "magnetic_order": "none"}, "notes_on_the_results": {"notes": ["VASP then ran HSE06 on five of the defect's structures and on the perfect cell, with the atoms held. Those are the states that were stable in r²SCAN or might become so, and the hybrid hasn't tested any other charge. The valence-band top is the perfect cell's highest level, moved by r²SCAN's step from its k-point to the true top, and the gap of 4.1 eV is HSE06's by our DFT code.", "As the Fermi level rises through the gap, the defect's charge goes from +3 to +2, then +1, then −1. (+3/+2) lies 0.28 eV above the valence-band top and 3.79 eV below the conduction-band bottom. (+2/+1) lies 0.51 eV above the valence-band top and 3.57 eV below the conduction-band bottom. (+1/−1) lies 3.06 eV above the valence-band top and 1.01 eV below the conduction-band bottom. It takes more than one electron at once, but there the charge 0 lies 0.03 eV higher, so near that a negative U isn't shown.", "Counting from the valence-band top, the study from r²SCAN's energies, in the same gap, has (+3/+2) at 0.23 eV; (+2/+1) at 0.54 eV; (+1/0) at 3.09 eV; (0/−1) at 3.20 eV.", "At a charge of +3, its 2 nearest Si (at first 1.77 Å away) move about 0.25 Å outwards. At a charge of +2, with one unpaired electron and 58% of the atoms' spin on four N, its 2 nearest Si (at first 1.77 Å away) move about 0.1 Å outwards. At a charge of +1, its 2 nearest Si (at first 1.77 Å away) move by under 0.05 Å on average. At a charge of −1, its 2 nearest Si (at first 1.77 Å away) move by under 0.05 Å on average.", "That near the valence-band top, and at so high a charge, (+3/+2) may not lie in the gap at all, given the error of the correction for the cell's size.", "The charge +2 is stable by only 0.11 eV, which is within this method's error, so it may not be stable at all. HSE06 often makes so wide a gap too narrow, by a few tenths of an eV or, in the widest, by over 2 eV, so levels may lie further from one edge or both than is given, and one just inside the true gap may be missed."]}, "run_times": {"this_property": ["Our DFT code, r²SCAN single point (16 atoms, 48 k-points): 7 s on 4 vCPUs (AMD EPYC).", "Our DFT code, HSE06 single point with band energies (16 atoms, 24 k-points, bands at 3 k-points): 47 s on 16 vCPUs (AMD EPYC).", "Our DFT code, r²SCAN single point with band energies (16 atoms, 90 k-points, bands at 4 k-points): 13 s on 4 vCPUs (AMD EPYC).", "Our DFT code, r²SCAN DFPT Γ-point phonons, permittivity and Born charges with their ground state (16 atoms, 48 k-points, further k-points of its own for the field's response): 28 s on 16 vCPUs (AMD EPYC).", "pydefect, finite-size charge corrections, 17 runs: 2 to 4 s each on 4 vCPUs, summing to 48 s.", "Its runs, timed or not, include those on the perfect crystal, and the semilocal search for the defect's structures."]}}